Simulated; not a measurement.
{"formula": "YBiO3", "space_group": "Pnma", "property": "point defect", "of": {"defect": "F on O's site", "site": ["O", "8d", 0.1798, 0.567, 0.6638]}, "method": {"name": "r²SCAN supercell at one k-point, searched from several starting structures in PBEsol, corrected for its size, and set against HSE06's band edges", "program": "VASP 6.6.1, with our DFT code for the band edges and the permittivity, and pydefect 0.10.1 for the correction"}, "notes": ["The remaining notes are on the crystal's structure and ground state.", "With spin–orbit coupling a gap in r²SCAN is usually too narrow, so it needn't be nearer the real one than the gap without."], "caution": "Some of these results are doubtful; see the notes after them.", "structure": {"cell": {"a": 6.233, "b": 8.395, "c": 5.755}, "sites": [["Y", "4a", 0, 0, 0], ["Bi", "4c", 0.0302, 0.25, 0.4875], ["O", "4c", 0.4486, 0.25, 0.6484], ["O", "8d", 0.1798, 0.567, 0.6638]], "relaxed_in": "r²SCAN", "starting_structure": "a calculated one from the Alexandria database"}, "values": {"host_band_gap_eV": 3.94, "stable_charges": [1, 0, -1], "transition_levels": [{"charges": "+1/0", "above_valence_band_eV": 2.82, "below_conduction_band_eV": 1.12, "kind": "electron localised at the defect"}, {"charges": "0/-1", "above_valence_band_eV": 2.85, "below_conduction_band_eV": 1.09}], "formation_energy_with_fermi_level_at_valence_band_top_eV": {"+1": -1.34, "0": 1.48, "-1": 4.33}, "formation_energy_with_fermi_level_in_mid_gap_eV": 0.63, "growth_for_these_energies": {"favours_the_defect": "most", "chemical_potentials_from_elements_at_0_K_eV": {"F": -4.05, "O": -2.21}, "in_equilibrium_with": ["the phases into which the crystal would decompose, in its place", "elemental Bi", "solid Y₂O₃ from the Materials Project", "solid Y₃Bi₅O₁₂ (structure by analogy)", "solid YOF from the Materials Project"]}, "unpaired_electrons": {"+1": 0, "0": 1, "-1": 0}, "capture_of_a_carrier": {"charge_before": 0, "captures": "hole", "zero_phonon_line_eV": 2.82, "relaxation_energy_eV": 1.46, "mean_phonon_energy_meV": 36, "huang_rhys_factor": 40.4, "classical_barrier_to_nonradiative_capture_eV": 0.32, "emission_peak_if_radiative_eV": 1.36, "emission_width_at_300_K_eV": 0.7}}, "ground_state": {"method": "r²SCAN", "program": "our DFT code", "energy_above_hull_meV_per_atom": 53, "magnetic_order": "none"}, "notes_on_the_results": {"notes": ["Charges from +1 to −1 were calculated, in a supercell of 80 atoms whose images lie 11.5 Å apart. There, at one mean-value k-point, away from Γ, VASP relaxed 13 defect structures with PBEsol, and then, with r²SCAN, the best at each charge that the defect held. A relaxation stops, often at its first step in the second functional, once it is predicted to gain under 4 meV more in the first or 8 meV in the second, and that gain is counted. One that runs out of steps may have up to 50 meV left. The size correction (after Kumagai and Oba) uses a static permittivity of 22 to 39 by axis. Of two sites it is on the one that is lowest at a charge of +1, by 0.28 eV in PBEsol. Its other charges were started only there, and on another site its levels may differ.", "Aligned by the mean electrostatic potential, HSE06's valence-band top lies 0.44 eV below r²SCAN's, and its conduction-band bottom 0.16 eV above r²SCAN's, whose gap is 3.34 eV with the supercell's settings. These values leave out spin–orbit coupling, which narrows the ground state's gap by 0.40 eV. Unless it is said below, a deep level stays put while those edges move, so its depth changes by that edge's shift.", "At the level (+1/0) the electron is localised on a single Bi (one with 3 O neighbours). Its energy is taken from the orbital that it fills, in the distorted cell with that orbital empty, since r²SCAN would spread it out, and moves with the conduction-band bottom from r²SCAN to HSE06.", "At a charge of +1, it has 2 Y at 2.29 Å and 1 Bi at 2.75 Å, where O had 1 Bi at 2.20 Å and 2 Y at 2.28 to 2.31 Å. At a charge of −1, it has 2 Y at 2.30 Å, where O had 1 Bi at 2.20 Å and 2 Y at 2.28 to 2.31 Å (of which 1 Bi is now 2.81 Å away), and one O atom has moved 1.2 Å off its site. At a charge of 0 the defect has the localised electron. 55% of its orbital is on one Bi, with 12% on one O nearby. The Bi's 3 bonds to O, of 2.15 to 2.25 Å, change by between −0.03 and +0.41 Å. The Bi moves 0.28 Å relative to those neighbours.", "These energies put the crystal 53 meV per atom above its competing phases of other formulas, so it is taken as level with them, which narrows the chemical potentials' range or fixes them.", "At a charge of 0 the defect can capture a hole from the valence-band top, which frees 2.82 eV. The atoms then move, by 6.6 amu^½ Å in mass-weighted distance, and give 1.46 eV to phonons, so the emission peaks at 1.36 eV. Of that relaxation, 0.26 eV is the correction for the cell's size, mostly for the ions' polarisation beyond it. The motion and its forces are only those within the cell. By the forces that set off that motion, the phonons' mean energy is 36 meV, and so the Huang–Rhys factor is 40. That makes the band 0.54 eV wide at half its height in the cold, and 0.70 eV at 300 K. The two states' parabolas cross 0.32 eV up, which is the classical barrier to capture without light. Any error in HSE06's gap passes into these energies. Stiff modes rule the phonons' mean energy, so the Huang–Rhys factor is a lower bound. In our tests in GaN, this method's emission peaks were 0.15 to 0.9 eV too low.", "By this method an electron also traps itself in the perfect crystal, by 0.85 eV, so no more than the rest of its depth binds it to the defect.", "F₂ and O₂ are taken as no richer than at 1000 K and 1 bar, and all else is at 0 K. With the Fermi level less than 1.34 eV above the valence-band top its energy is below zero, so it would form until it had pushed the Fermi level back. No growth is in equilibrium with so unstable a crystal. Its own atoms' chemical potentials are on average 0.05 eV higher than those that are used, and one element's may be many times that, which would shift the formation energies, but not the levels.", "The charge 0 is stable by only 0.02 eV, which is within this method's error, so it may not be stable at all. Only the nearest neighbours are listed, so longer bonds may be left out. In such a compound of Bi, HSE06's gap may be too wide as well as too narrow, and the levels' depths err with it. The edges' error also passes into the formation energies of charged states, and of those with a shallow or localised carrier.", "Another form of this crystal is 2 meV per atom lower, so this one may be unstable to a distortion that this supercell can't hold.", "The remaining notes are on the crystal's structure and ground state.", "Without spin–orbit coupling, a wide gap in r²SCAN of an oxide of Bi is typically within about 10% of the measured edge of absorption."], "on_the_method": {"known_error": "Twenty donors' levels were 0.15 eV from measured ones on average, but the seven deeper than 0.1 eV were 0.4 off and the worst 1.4; formation energies were 0.5 eV off for Schottky and Frenkel pairs, nearly all in halides, and a like calculation of neutral oxygen vacancies was 0.8 eV off."}}, "run_times": {"this_property": ["Our DFT code, r²SCAN single point (20 atoms, 36 k-points): 16 s on 4 vCPUs (Intel Xeon).", "Our DFT code, HSE06 single point with band energies (20 atoms, 24 k-points, bands at 3 k-points): 76 s on 16 vCPUs (AMD EPYC).", "Our DFT code, r²SCAN single point with band energies (20 atoms, 64 k-points, bands at 4 k-points): 13 s on 4 vCPUs (AMD EPYC).", "Our DFT code, r²SCAN DFPT Γ-point phonons, permittivity and Born charges with their ground state (20 atoms, 36 k-points, further k-points of its own for the field's response): 62 s on 16 vCPUs (AMD EPYC).", "pydefect, finite-size charge corrections, 16 runs: 2 to 4 s each on 4 vCPUs, summing to 43 s.", "Its runs, timed or not, include those on the perfect crystal, and any on an element, but not those behind its hull of competing phases."]}}